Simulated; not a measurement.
{"material": "amorphous ZrO₂", "defect": "Ca in place of Zr", "method": "These results are calculated by density functional theory, in the hybrid HSE06 unless a key names another functional. The film is modelled by 6 periodic cells, with no surface, which were chosen from 12 for a low energy and a wide gap. First the learned potential PET-MAD-S 1.6 quenched them from the melt at about 70 K/ps, with springs to keep hot anions from pairing. r²SCAN then aged each by keeping whichever of over 100 local disturbances lowered it, and r²SCAN+rVV10 relaxed it to zero stress. Plain r²SCAN then relaxed its atoms once more. Each site is a random Zr atom of a cell. The film only relaxes about the defect, and isn't melted or annealed with it, so an impurity that was there during growth may be bonded otherwise. Our plane-wave PAW DFT code relaxed each charge at fixed volume and spin, first in r²SCAN (500 eV) from distorted starts and from the neighbouring charges' structures, and then in HSE06 (450 eV) from the best of those, at Γ. Spin–orbit coupling and zero-point motion are left out. Charged cells have Kumagai and Oba's correction, and vertical levels that of Gake et al., both in our own code, with the film's dielectric constants from perturbation theory in r²SCAN, at Γ in one to three of its cells.", "known_error": "In our tests, mostly on vacancies, H and main-group guests in oxides and nitrides, a site's thermodynamic level in HSE06 moved by 0.05 eV in VASP at the same structures (root mean square), by 0.2 in a cell four times as large, and by 0.2 with 60% more starts, which moved a mean of six sites by 0.1. Most hardly moved, and a few by 1 eV or more. Those starts moved HSE06's vertical levels by 0.4 eV, and formation energies in both HSE06 and r²SCAN by 0.2, apart from two sites in Si₃N₄. Where we compared them, HSE06's gaps of such cells lay from about 1.5 eV under measured ones (SiO₂ and AlN) to about 1 over (Nb₂O₅), so whether a level near an edge is in a real film's gap isn't settled.", "check_against_measurements": "In HSE06, eleven vertical levels in amorphous oxides were 0.9 eV from measured absorption, photoemission and detrapping energies (root mean square), which misses our bar of 0.6, though an absorption also has the attraction that these leave out. The error in a change was 1.2 eV, against 2.1 for predicting none. HSE06's thermodynamic levels in two silicate glasses failed against redox potentials in melts: under 80% of pairs were in order, and changes were worse than predicting none. A melt compensates each charge and these cells don't, and the errors follow the defect's charge, by about 1 eV for each unit.", "definitions": "A level is the Fermi level at which two relaxed charges are equal in energy, whatever barrier lies between them. A vertical level keeps the atoms of its first charge, and has no attraction between electron and hole. Each method's edges are its own highest filled and lowest empty levels of the same cell with nothing added. They can be tail states, and they and the film's own traps can lie on the miscoordinated atoms that a fast quench leaves. U is the level at which a charge gains an electron less that at which it loses one. It is given only at sites where every carrier is on or beside the defect, and the spin on the Ca changes in both steps with no bond between anions made or broken, so its mean needn't be the difference of the mean levels. A carrier counts as spread if under about half of it lies in a sphere of 15 atoms' volume. So small a cell can't hold a shallow, hydrogen-like state. A state with no unpaired electron is spin-restricted. Each method has its own state of each charge, which is the lowest that it found, except that one with a spread carrier has to be 0.7 eV lower to count, and one with a carrier trapped elsewhere 0.5 eV. Charges that weren't tried can be lower, as the film itself can trap further carriers. A bond is any contact within 0.45 Å of the covalent radii's sum that no third atom bridges at over 80°. Formation energies have the Fermi level at the method's own valence edge, and exchange atoms with fcc Ca and ω-Zr. They leave out what the glass itself gained, where undoing the defect shows a gain. If the Ca held all the change, its formal valence would be the charge plus 4. An atom's spin or share is that in its Voronoi cell.", "charges_tried": ["0", "−1", "−2"], "site": "4 of 6", "place_angstrom": [7.88, 6.15, 3.91], "bonds_of_the_Zr_that_was_there_in_r2scan": "O at 2.08, O at 2.08, O at 2.15, O at 2.18, O at 2.26, O at 2.35, O at 2.42, O at 2.46 Å", "the_host_cells_atoms_by_number_of_bonds_in_r2scan": {"O": {"2": 1, "3": 39, "4": 31, "5": 1}, "Zr": {"5": 1, "6": 10, "7": 18, "8": 6, "9": 1}}, "structure_before_relaxing_made_from_the_r2scan_host": {"lattice_angstrom": [[11.041, -0.107, 0.122], [-0.105, 10.782, 0.028], [0.122, 0.026, 10.953]], "positions_angstrom": {"O1": [5.51, 8.08, 8.32], "O2": [8.86, 9.59, 6.84], "O3": [7.61, 2.28, 3.08], "O4": [1.16, 2.98, 8.62], "O5": [11.15, 0.5, 3.02], "O6": [10.38, 8.75, 3.16], "O7": [1.52, 3.02, 2.98], "O8": [6.47, 6.99, 5.69], "O9": [3.62, 4.67, 4.07], "O10": [1.68, 5.75, 6.64], "O11": [10.13, 2.62, 3.97], "O12": [0.01, 10.02, 5.31], "O13": [8.97, 2.96, 6.81], "O14": [3.44, 6.19, 1.74], "O15": [5.95, 10.81, 1.0], "O16": [10.96, 1.45, 0.61], "O17": [1.36, 7.7, 2.43], "O18": [6.65, 10.37, 7.87], "O19": [3.98, 9.47, 10.57], "O20": [6.3, 4.5, 7.44], "O21": [0.98, 7.93, 10.6], "O22": [0.72, 5.46, 1.34], "O23": [4.55, 5.43, 10.55], "O24": [4.47, 9.23, 6.11], "O25": [5.47, 8.26, 1.84], "O26": [9.02, 11.32, 9.09], "O27": [6.74, 1.75, 6.03], "O28": [7.2, 5.17, 1.77], "O29": [3.93, 6.95, 5.13], "O30": [5.68, 6.32, 3.46], "O31": [2.52, 0.99, 10.52], "O32": [7.64, -1.32, 10.39], "O33": [5.76, 2.84, 0.75], "O34": [9.82, 8.29, 8.94], "O35": [1.56, 7.88, 5.03], "O36": [2.75, 9.08, 8.3], "O37": [1.91, 10.08, 1.52], "O38": [4.08, 3.5, 6.29], "O39": [7.22, 4.72, 9.86], "O40": [0.88, 5.55, 4.19], "O41": [8.94, 8.22, 0.98], "O42": [7.56, 8.13, 3.37], "O43": [6.88, 9.59, 5.28], "O44": [6.84, 4.45, 4.73], "O45": [9.06, 0.79, 5.12], "O46": [0.67, 7.89, 7.31], "O47": [8.34, 10.53, 2.71], "O48": [5.5, -0.41, 3.36], "O49": [9.83, 6.15, 10.54], "O50": [5.21, 0.97, 9.47], "O51": [3.99, 3.34, 8.91], "O52": [4.86, 1.91, 4.15], "O53": [9.47, 3.35, 9.7], "O54": [9.57, 6.08, 2.7], "O55": [1.84, 5.56, 9.3], "O56": [7.26, 2.23, 8.6], "O57": [9.19, 7.46, 5.36], "O58": [6.47, 7.07, 10.67], "O59": [8.13, 1.59, 0.54], "O60": [2.18, 0.72, 4.27], "O61": [10.13, 5.5, 7.65], "O62": [3.83, 1.21, 1.72], "O63": [4.37, 0.84, 7.04], "O64": [9.39, 4.86, 4.84], "O65": [3.43, 8.74, 3.34], "O66": [2.5, 3.34, 0.59], "O67": [1.54, 2.87, 5.88], "O68": [10.7, 0.94, 7.19], "O69": [9.55, 3.51, 1.63], "O70": [7.68, 6.7, 8.24], "O71": [0.52, 10.59, 9.18], "O72": [4.08, 5.98, 7.49], "Zr73": [10.72, 9.62, 7.65], "Zr74": [2.8, 7.58, 6.77], "Zr75": [7.3, 9.25, 1.59], "Zr76": [3.0, 2.78, 4.47], "Zr77": [8.45, 4.33, 8.25], "Zr78": [0.15, 6.69, 9.0], "Zr79": [5.44, 2.51, 7.7], "Zr80": [7.26, 0.61, 10.04], "Zr81": [8.38, 7.53, 10.12], "Zr82": [1.66, 1.44, 1.62], "Zr83": [7.89, 3.7, 0.48], "Zr84": [10.78, 4.38, 3.03], "Zr85": [10.85, 1.71, 9.5], "Zr86": [5.32, 11.05, 5.41], "Zr87": [4.04, 9.83, 1.67], "Zr88": [5.87, 1.57, 2.38], "Zr89": [5.1, 5.24, 5.52], "Zr90": [5.41, 8.26, 4.19], "Zr91": [10.85, 6.29, 5.84], "Zr92": [1.23, 9.45, 3.61], "Zr93": [1.96, 9.71, 10.28], "Zr94": [2.4, 4.1, 7.58], "Zr95": [9.0, 9.47, 4.52], "Zr96": [2.4, 5.25, 0.23], "Zr97": [5.48, 6.19, 1.32], "Zr98": [2.59, 6.54, 3.58], "Zr99": [8.26, 3.01, 4.91], "Zr100": [0.26, 1.38, 5.06], "Zr101": [9.49, 1.45, 2.2], "Zr102": [7.15, 8.35, 7.05], "Zr103": [4.1, 2.28, 10.67], "Zr104": [10.69, 7.28, 1.55], "Zr105": [8.44, 0.9, 7.16], "Zr106": [4.62, 9.93, 8.41], "Zr107": [5.67, 6.0, 8.92], "Ca108": [7.88, 6.15, 3.91]}}, "gap_in_hse06_ev": 4.98, "gap_in_r2scan_ev": 3.82, "levels": [{"charges": "0/−1", "above_valence_edge_in_hse06_ev": 2.25, "below_conduction_edge_in_hse06_ev": 2.73, "above_valence_edge_in_r2scan_ev": 1.14, "notes_on_hse06": ["Here a carrier lies mainly on the film's atoms beyond the defect's first neighbours at charge 0, in a trap that the film has anyway or that the defect made."]}, {"charges": "−1/−2", "above_valence_edge_in_hse06_ev": 0.79, "below_conduction_edge_in_hse06_ev": 4.19, "above_valence_edge_in_r2scan_ev": 0.12, "notes_on_hse06": ["Here the spin changes on the atoms beside the Ca, and hardly on the Ca itself."]}, {"charges": "0/−2", "above_valence_edge_in_hse06_ev": 1.52, "below_conduction_edge_in_hse06_ev": 3.46, "above_valence_edge_in_r2scan_ev": 0.63, "notes_on_hse06": ["Here a carrier lies mainly on the film's atoms beyond the defect's first neighbours at charge 0, in a trap that the film has anyway or that the defect made."]}], "vertical_levels": [{"from_charge": "−1", "to_charge": "−2", "above_valence_edge_in_hse06_ev": 2.44, "below_conduction_edge_in_hse06_ev": 2.54}], "states_in_hse06": [{"charge": "0", "unpaired_electrons": 0, "carriers": "some trapped elsewhere in the film", "lowest_of_the_charges_tried_at_fermi_levels": "below 1.52 eV", "formation_energy_in_r2scan_ev": 5.3, "bonds_of_the_added_Ca": "O at 2.20, O at 2.24, O at 2.31, O at 2.38, O at 2.47, O at 2.58, O at 2.58, O at 2.61 Å", "new_bonds_between_anions": ["O6–O17 at 1.46 Å"], "trapped_pairs": [{"what": "two holes, in a new bond", "mainly_on": [{"atom": "O6", "from_the_added_atom_angstrom": 4.0, "bonds": "O at 1.46, Zr at 2.11, Zr at 2.18 Å"}, {"atom": "O17", "from_the_added_atom_angstrom": 4.7, "bonds": "O at 1.46, Zr at 2.12, Zr at 2.28, Zr at 2.33 Å"}]}], "other_minima": [{"uncorrected_energy_over_this_in_hse06_ev": 0.86, "unpaired_electrons": 0, "carriers": "on or beside the defect"}, {"uncorrected_energy_over_this_in_hse06_ev": 1.27, "unpaired_electrons": 2}, {"uncorrected_energy_over_this_in_hse06_ev": 1.97, "unpaired_electrons": 2, "carriers": "on or beside the defect"}], "unpaired_electrons_tried_in_either_method": [0, 2], "starts": {"HSE06": 6, "r²SCAN": 26}, "largest_force_ev_per_angstrom": 0.035, "relaxed_positions_of_atoms_that_moved_over_0.15_angstrom": {"O1": [5.36, 8.11, 8.38], "O3": [7.62, 2.1, 3.12], "O6": [10.97, 8.5, 2.81], "O14": [3.31, 6.34, 1.68], "O17": [1.11, 7.79, 2.43], "O28": [7.02, 5.06, 1.63], "O30": [5.47, 6.38, 3.44], "O41": [8.82, 7.98, 1.05], "O42": [7.5, 8.3, 3.47], "O43": [6.89, 9.73, 5.35], "O44": [6.78, 4.33, 4.79], "O47": [8.64, 10.39, 2.7], "O54": [9.72, 5.96, 2.63], "O57": [9.49, 7.6, 5.23], "O60": [2.24, 0.66, 4.46], "O64": [9.55, 4.77, 4.87], "O70": [7.58, 6.86, 8.24], "Zr92": [1.46, 9.62, 3.74], "Zr95": [8.88, 9.48, 4.65], "Zr102": [6.92, 8.44, 7.1], "Zr104": [10.61, 7.0, 1.27]}}, {"charge": "−1", "unpaired_electrons": 1, "carriers": "on or beside the defect", "formation_energy_in_r2scan_ev": 6.44, "correction_included_in_hse06_ev": 0.17, "bonds_of_the_added_Ca": "O at 2.21, O at 2.21, O at 2.29, O at 2.34, O at 2.38, O at 2.53, O at 2.54, O at 2.73 Å", "atoms_with_most_spin": [{"atom": "O64", "spin": 0.67, "from_the_added_atom_angstrom": 2.4, "bonds": "Zr at 2.25, Zr at 2.30, Ca at 2.38, Zr at 2.42 Å"}, {"atom": "O54", "spin": 0.28, "from_the_added_atom_angstrom": 2.2, "bonds": "Zr at 2.02, Zr at 2.04, Ca at 2.21 Å"}], "other_minima": [{"uncorrected_energy_over_this_in_hse06_ev": -0.42, "unpaired_electrons": 1, "carriers": "some trapped elsewhere in the film"}, {"uncorrected_energy_over_this_in_hse06_ev": 0.13, "unpaired_electrons": 1}, {"uncorrected_energy_over_this_in_hse06_ev": 0.21, "unpaired_electrons": 1}], "unpaired_electrons_tried_in_either_method": [1], "starts": {"HSE06": 4, "r²SCAN": 10}, "largest_force_ev_per_angstrom": 0.039, "relaxed_positions_of_atoms_that_moved_over_0.15_angstrom": {"O18": [6.71, 10.33, 8.0], "O28": [7.06, 5.09, 1.64], "O30": [5.48, 6.37, 3.44], "O32": [7.76, -1.31, 10.49], "O41": [8.86, 8.03, 1.11], "O42": [7.48, 8.29, 3.47], "O44": [6.75, 4.32, 4.79], "O54": [9.77, 6.0, 2.9], "O57": [9.27, 7.61, 5.58], "O64": [9.57, 4.9, 4.81]}}, {"charge": "−2", "unpaired_electrons": 0, "lowest_of_the_charges_tried_at_fermi_levels": "above 1.52 eV", "formation_energy_in_r2scan_ev": 6.56, "correction_included_in_hse06_ev": 0.47, "bonds_of_the_added_Ca": "O at 2.21, O at 2.23, O at 2.31, O at 2.35, O at 2.42, O at 2.56, O at 2.56, O at 2.64 Å", "unpaired_electrons_tried_in_either_method": [0], "starts": {"HSE06": 2, "r²SCAN": 8}, "largest_force_ev_per_angstrom": 0.01, "relaxed_positions_of_atoms_that_moved_over_0.15_angstrom": {"O28": [7.04, 5.06, 1.65], "O30": [5.51, 6.37, 3.45], "O42": [7.5, 8.28, 3.43], "O44": [6.77, 4.34, 4.82], "O54": [9.71, 6.03, 2.66], "O57": [9.35, 7.57, 5.45], "O64": [9.53, 4.8, 4.9]}}]}